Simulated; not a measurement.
{"formula": "SrZn2Sb2", "space_group": "P-3m1", "property": "vacancy", "of": {"defect": "Zn vacancy", "charge": 0}, "method": {"name": "r²SCAN+rVV10 supercell, relaxed in a fixed cell", "program": "dft", "known_error": "In 25 pure metals the vacancy's energy was 0.3 eV from the measured one on average and up to 1.1 eV off; no alloy or metallic compound was checked, and of magnetic compounds only two oxides, whose O vacancies were 0.3 and 0.9 eV too high."}, "notes": ["The values leave out spin–orbit coupling."], "caution": "The crystal's structure or ground state is in some doubt; see the notes after the results.", "structure": {"cell": {"a": 4.486, "c": 7.684}, "sites": [["Sr", "1a", 0, 0, 0], ["Zn", "2d", "1/3", "2/3", 0.3669], ["Sb", "2d", "1/3", "2/3", 0.729]], "relaxed_in": "r²SCAN+rVV10", "starting_structure": "a measured one from the Crystallography Open Database"}, "values": {"formation_energy_with_its_atom_put_in_its_element_eV": null, "element_as": null, "change_of_net_moment_muB": null}, "ground_state": {"method": "r²SCAN+rVV10", "program": "dft", "energy_above_hull_meV_per_atom": 0, "magnetic_order": "none"}, "notes_on_the_results": {"notes": ["Its energy isn't settled. It seems to shift the Fermi level of so small a supercell, which can make its energy far too high. In a supercell of 50 atoms that repeats every 10.9 Å, the calculation gave 1.24 eV for the vacancy, against hcp Zn (space group P6_3/mmc). A lone vacancy's energy in this crystal may be very different, so nothing here counts as a value. A learned potential (PET-OMat) gave DFT its first guess.", "The remaining notes are on the crystal's structure and ground state.", "Learned potentials relaxed some other structures of this formula and put them higher, and DFT didn't calculate them, so one may still be lower.", "The ground state's bands, in r²SCAN+rVV10, touch or overlap only slightly, and that functional can close a real gap."]}, "run_times": {"this_property": ["The learned potential PET-OMat, relaxations of a supercell with a vacancy (49 atoms, 1 defect position): 33 s on 16 vCPUs (AMD EPYC).", "r²SCAN+rVV10 relaxation in a fixed cell, 2 runs (18 k-points, 4 steps): 64 s (49 atoms) and 78 s (50 atoms) on 16 vCPUs (AMD EPYC).", "r²SCAN+rVV10 single point, 3 runs: from 26 s (5 atoms, 1,200 k-points) to 5.6 min (49 atoms, 120 k-points) on 16 vCPUs (AMD EPYC), summing to 6.8 min.", "r²SCAN+rVV10 single point (5 atoms, 180 k-points): 10 s on 4 vCPUs (AMD EPYC).", "Together these used 2.6 vCPU-hours.", "Its runs, timed or not, include those on the perfect crystal, but not any shared ones behind its element's energy."]}}